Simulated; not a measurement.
{"formula": "Hf2TiO6", "space_group": "P4_2/mnm", "property": "lattice thermal conductivity", "of": {"temperature_K": 300}, "method": {"name": "the phonons' Boltzmann equation with three-phonon, four-phonon and isotope scattering, and wave-like tunnelling between branches, on forces from r²SCAN", "program": "The DFT code, phono3py 4.13 and FourPhonon 1.3, with our own scripts for the force constants", "known_error": "In our test of r²SCAN near 300 K on 44 crystals that are bonded in three dimensions, it lay typically 13% above single crystals' measured values and 50% above polycrystals', and one in ten was off by a factor of 2."}, "notes": ["Hf and Ti are ordered here on sites with like surroundings, over which a real sample may mix them at random. The conductivity is the ordered model's. Scattering by disorder is left out, so the disordered alloy's may be several times lower, above all where it mixes unlike masses.", "The conductivity is a mean over directions, for the perfect lattice as it is at 0 K, whether or not that survives to this temperature.", "The force constants were fitted to the forces in 66 randomly displaced supercells, with Born charges found by perturbation theory with r²SCAN.", "The strongest bonds set the cubic forces' share, which says little of a loosely held atom.", "The carriers' medians are weighted by the heat that each mode carries, and that of the free path needn't be the product of the other two. These medians follow whichever modes still carry the heat, so more scattering can raise them.", "Branches are counted from the lowest at each wavevector.", "The phonons' mesh has 405 wavevectors, and a listed mode's share of the heat is that of all its equivalent wavevectors together. The modes nearest Γ also stand for the longer waves that the mesh misses, so their shares, and those of the lowest frequencies, depend on the mesh.", "Tunnelling between branches is in the conductivity, and is left out of the shares of the heat and of the medians.", "The grains' walls are taken to scatter every phonon. The values by axis within one grain have the bulk crystal's tunnelling.", "Wavevectors q are in the reciprocal axes of the conventional cell.", "The values leave out spin–orbit coupling.", "The remaining notes are on the crystal's structure and ground state.", "In a wide-gap oxide of Ti, V, Nb, Ta, Mo or W, the gap in r²SCAN is typically 0 to 15% below the measured edge of absorption, by our tests."], "structure": {"cell": {"a": 4.756, "c": 9.4}, "sites": [["Hf", "4e", 0, 0, 0.3329], ["Ti", "2a", 0, 0, 0], ["O", "4f", 0.2956, 0.2956, 0], ["O", "8j", 0.3089, 0.3089, 0.3411]], "relaxed_in": "r²SCAN", "starting_structure": "a calculated one from the Alexandria database"}, "values": {"conductivity_W_per_m_K": 7.4, "conductivity_by_axis_W_per_m_K": {"a": 7.0, "b": 7.0, "c": 8.2}, "isotopically_pure_conductivity_W_per_m_K": 7.4, "conductivity_in_100_nm_grains_W_per_m_K": 5.1, "conductivity_by_axis_within_one_100_nm_grain_W_per_m_K": {"a": 5.0, "b": 5.0, "c": 5.4}, "frequency_below_which_heat_is_carried_in_100_nm_grains_cm-1": {"50%": 92, "90%": 267}, "percent_of_heat_by_the_lowest_three_branches_in_100_nm_grains": 41, "lattice_thermal_diffusivity_mm2_per_s": 2.7, "isochoric_heat_capacity_MJ_per_m3_K": 2.69, "heat_carriers": {"median_free_path_nm": 19, "median_speed_km_per_s": 3.3, "median_lifetime_ps": 7.4, "percent_of_heat_capacity_that_carries_half_the_heat": 0.95}, "frequency_below_which_heat_is_carried_cm-1": {"50%": 70, "90%": 231}, "percent_of_heat_by_frequency_cm-1": {"0 to 50": 30, "50 to 100": 38, "100 to 150": 13, "150 to 200": 5, "200 to 250": 5, "250 to 300": 3, "300 to 350": 1, "over 350": 4}, "percent_of_heat_by_branch": {"1": 26, "2": 15, "3": 16, "4": 3, "5": 7, "6": 4, "7 to 54": 31}, "modes_that_carry_the_most_heat": [{"branch": 1, "at": "q = (1/9, 0, 0)", "equivalent_wavevectors": 4, "frequency_cm-1": 28, "speed_km_per_s": 3.4, "lifetime_ps": 100, "percent_of_heat": 6.3}, {"branch": 3, "at": "q = (0, 0, 1/5)", "equivalent_wavevectors": 2, "frequency_cm-1": 56, "speed_km_per_s": 7.7, "lifetime_ps": 37, "percent_of_heat": 5.2}, {"branch": 3, "at": "q = (1/9, 0, 0)", "equivalent_wavevectors": 4, "frequency_cm-1": 47, "speed_km_per_s": 5.8, "lifetime_ps": 27, "percent_of_heat": 4.9}, {"branch": 5, "at": "q = (1/9, 0, 1/5)", "equivalent_wavevectors": 8, "frequency_cm-1": 72, "speed_km_per_s": 6.1, "lifetime_ps": 14, "percent_of_heat": 4.6}, {"branch": 1, "at": "q = (1/9, 0, 1/5)", "equivalent_wavevectors": 8, "frequency_cm-1": 37, "speed_km_per_s": 3.3, "lifetime_ps": 35, "percent_of_heat": 3.3}, {"branch": 1, "at": "q = (0, 0, 1/5)", "equivalent_wavevectors": 2, "frequency_cm-1": 25, "speed_km_per_s": 3.3, "lifetime_ps": 98, "percent_of_heat": 2.5}, {"branch": 2, "at": "q = (0, 0, 1/5)", "equivalent_wavevectors": 2, "frequency_cm-1": 25, "speed_km_per_s": 3.3, "lifetime_ps": 98, "percent_of_heat": 2.5}, {"branch": 2, "at": "q = (1/9, 0, 1/5)", "equivalent_wavevectors": 8, "frequency_cm-1": 46, "speed_km_per_s": 4.2, "lifetime_ps": 15, "percent_of_heat": 2.3}], "heat_capacity_weighted_anharmonic_linewidth_percent_of_frequency": 3.2, "cubic_forces_at_classical_thermal_displacements_percent_of_harmonic": 14, "four_phonon_percent_of_heat_carrying_phonons_scattering": 12, "tunnelling_percent_of_conductivity": 8}, "ground_state": {"method": "r²SCAN", "program": "dft", "energy_above_hull_meV_per_atom": 50, "magnetic_order": "none"}, "notes_on_the_results": {"notes": ["The conductivity would be 14% higher without four-phonon scattering, and 1% higher in the relaxation-time approximation.", "Our own correction for the longest sound waves, which phono3py's mesh samples poorly, gives 14% of the conductivity.", "Tunnelling isn't calculated again for the mean values without four-phonon scattering, with one isotope of each element and in grains, but is held at 0.57 W/(m K).", "By the fitted force constants, the lowest optical mode at Γ is 69 cm⁻¹, moving the atoms mostly perpendicular to c, with 97% of its kinetic energy on Hf; and the lowest mode of the waves that double the cell, at Z, is 51 cm⁻¹, moving the atoms mostly perpendicular to c, with 82% of its kinetic energy on Hf and 11% on Ti.", "A separate calculation of its harmonic spectrum, by frozen waves, found no imaginary mode at its own wavevectors."]}, "run_times": {"this_property": ["Drawing of randomly displaced supercells: 2 s on 4 vCPUs (AMD EPYC).", "r²SCAN single point, 34 runs: from 8 s (54 atoms, 2×2×2 k-mesh) to 58 s (90 atoms, 2×2×2 k-mesh) on 16 vCPUs, summing to 9.7 min.", "r²SCAN single point, 36 runs: from 14 s (54 atoms, 6 k-points) to 88 s (90 atoms, 2×2×2 k-mesh) on 4 vCPUs, summing to 28 min.", "r²SCAN DFPT permittivity and Born charges with their ground state (18 atoms, 75 k-points, further k-points of its own for the field's response): 22 s on 4 vCPUs (AMD EPYC 9R45).", "phono3py and FourPhonon, phonon Boltzmann transport with three-phonon scattering and randomly sampled four-phonon processes, after a fit of force constants to given forces (18 atoms, 405 three-phonon q-points): 3.3 min on 16 vCPUs (AMD EPYC).", "Together these used 5.4 vCPU-hours."]}}